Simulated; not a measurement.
{"formula": "Ca5Ge2Sb", "space_group": "I4/mcm", "property": "Bader charges", "method": {"name": "r²SCAN, with Bader's analysis of the density", "program": "our DFT code", "known_error": "In our tests on over 100 crystals, our DFT code's and VASP's mean charges of an element differed by 0.01 e in the median, and by about 0.3 e at most, in perchlorates, where our DFT code's match a calculation with all the electrons."}, "notes": ["A Bader charge is not an oxidation state: in a salt it's usually smaller, and in an alloy it also counts how the atoms share the space.", "Our own script averages the atoms' charges, and gives any maximum of the density on a bond between two like atoms of a non-metal or metalloid to those atoms.", "The values leave out spin–orbit coupling.", "The remaining notes are on the crystal's structure and ground state.", "r²SCAN can choose the wrong magnetic order, or give one to a crystal that really has none."], "structure": {"cell": {"a": 7.821, "c": 14.709}, "sites": [["Ca", "4c", 0, 0, 0], ["Ca", "16l", 0.1686, 0.6686, 0.1399], ["Ge", "8h", 0.3799, 0.8799, 0], ["Sb", "4a", 0, 0, 0.25]], "relaxed_in": "r²SCAN", "starting_structure": "a calculated one from the Alexandria database"}, "values": {"mean_charges_e": {"Ca": 1.31, "Ge": -1.97, "Sb": -2.27}, "mean_basin_volumes_Å3": {"Ca": 16.4, "Ge": 39.6, "Sb": 56.8}, "electrons_outside_the_atoms_per_formula_unit": 0.35}, "ground_state": {"method": "r²SCAN", "program": "our DFT code", "energy_above_hull_meV_per_atom": 0, "magnetic_order": "antiferromagnetic"}, "notes_on_the_results": {"notes": ["The density has maxima away from the nuclei, whose 0.35 electrons per formula unit belong to no atom.", "The basins leave out 3% of the cell, where the density is under 0.001 electrons per bohr³ or belongs to no atom.", "The remaining notes are on the crystal's structure and ground state.", "Each spin is spread over several atoms or lies between them. The spin density's absolute value adds up to 0.87 μB per formula unit, and the moments within atomic spheres, without their signs, to 0.20. The state that counts as parallel spins has a net moment of 0.98 μB per formula unit."]}, "run_times": {"this_property": ["Our DFT code, r²SCAN single point with Bader charges (32 atoms, 128 k-points, spin-polarised): 12 min on 16 vCPUs (Intel Xeon)."]}}